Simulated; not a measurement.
{"formula": "Ce2PdGa12", "space_group": "P4/nbm", "property": "magnetic ground state among collinear orders", "method": {"name": "r²SCAN", "program": "dft", "known_error": "On compounds of Ce, Yb and the actinides in our tests, it told rightly whether a magnet has a net moment or is an antiferromagnet in 29 of 41, and gave moments to 30 of 43 that have no magnetic order. Its competing phases and elements may have used any of our builds. Put on one zero, their energies agreed within 0.13 meV per atom in nine of ten, but about one magnetic run in fifty ended in another state."}, "notes": ["The moments are spins alone, and a site's is that within a sphere whose radius is about 0.4 of its atom's shortest bond.", "r²SCAN leaves the 4f electron of trivalent Ce at the Fermi level, which can make an insulator a metal. A partly filled 4f shell has several states in r²SCAN, and a calculation can end in one that is up to 0.1 eV per atom above the lowest.", "r²SCAN can give a metal moments that are too large, or that the real one lacks, and can choose the wrong order.", "The moment on Ce is the spin alone, without the orbital moment, which opposes the spin and is usually larger."], "caution": "Some of these results are doubtful; see the notes after them.", "structure": {"origin_choice": 2, "cell": {"a": 6.112, "c": 15.432}, "sites": [["Ce", "4h", 0.75, 0.25, 0.2448], ["Pd", "2c", 0.75, 0.25, 0], ["Ga", "4g", 0.25, 0.25, 0.1842], ["Ga", "4g", 0.25, 0.25, 0.3428], ["Ga", "8m", 0.0002, 0.9998, 0.0881], ["Ga", "8m", 0.0707, 0.9293, 0.5712]], "relaxed_in": "r²SCAN", "starting_structure": "a measured one from the Crystallography Open Database"}, "values": {"magnetic_order": "antiferromagnetic", "kind_of_order_is_decided_in_this_method": true, "net_moment_μB_per_formula_unit": 0.0, "site_moments_μB": {"Ce": [0.99, -0.99]}, "list_of_orders": [{"order": "the ground state's order (spins opposed in half of the Ce–Ce pairs at 4.32 Å, all at 6.11 Å and all at 7.88 Å)", "energy_meV_per_magnetic_atom": -9.0}, {"order": "spins opposed in half of the Ce–Ce pairs at 4.32 Å, half at 6.11 Å and none at 7.88 Å", "energy_meV_per_magnetic_atom": -0.6}, {"order": "spins opposed in all of the Ce–Ce pairs at 4.32 Å, none at 6.11 Å and all at 7.88 Å", "energy_meV_per_magnetic_atom": -0.5}, {"order": "spins opposed in half of the Ce–Ce pairs at 4.32 Å, half at 6.11 Å and all at 7.88 Å", "energy_meV_per_magnetic_atom": -0.3}, {"order": "parallel spins", "energy_meV_per_magnetic_atom": 0}]}, "measured": ["The measured magnetic order is antiferromagnetic, with canted moments at the lowest temperatures, down to 0.35 K, by magnetometry and specific heat, on a single crystal (Macaluso et al., Journal of Solid State Chemistry, 2005).", "A real order can be non-collinear, or repeat over a longer distance than any of the few arrangements that are calculated."], "ground_state": {"method": "r²SCAN", "program": "dft", "energy_above_hull_meV_per_atom": 3}, "notes_on_the_results": {"notes": ["By their coarse meshes of k-points, the list's energies can be several meV off.", "Spins are opposed in half of the Ce–Ce pairs at 4.32 Å and in all at 6.11 Å. The spins form (111) layers 2.1 Å apart, two up and two down.", "This is the lowest state found from 18 collinear starts. The list's distances and energies, per Ce, are from rougher runs with fewer k-points, on the structure relaxed from parallel spins. With the full k-points, and relaxed only where that promised a gain, this state lies 7.3 meV per Ce below parallel spins. Relaxing this order promised next to no gain, so its structure is the one to which the parallel start relaxed. The list leaves out further states, from −0.1 up."]}}